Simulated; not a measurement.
{"formula": "Hf2InC", "space_group": "P6_3/mmc", "property": "surface energy and work function", "of": {"face": "(0 0 0 1)", "terminations": ["In, with Hf at 2.48 Å beneath it as cut", "Hf, with C at 1.22 Å beneath it as cut"]}, "method": {"name": "r²SCAN on a slab", "program": "dft", "known_error": "In our r²SCAN tests, work functions were 0.2 eV too low on average and up to 0.7 (37 faces of 16 crystals), and five elements' mean surface energies within 21% of measurement; compounds' are untested."}, "notes": ["The surface stress is rough: in our test on one face of a metal, it went from 0.8 to 1.9 N/m with the mesh and the thickness.", "The cut breaks 31.5 Hf–In (3.13 Å) bonds per nm², for the two new faces together.", "The slab's two sides differ, so its energy and stress are their means, and any pair of numbers is in the order of the terminations.", "The slab is bare and stoichiometric. A learned potential (PET-OMat) chose its cut and starting positions, from which r²SCAN relaxed it, with its middle held. A reconstruction may have been missed, and no other thickness was tried.", "The values leave out spin–orbit coupling."], "structure": {"cell": {"a": 3.314, "c": 14.784}, "sites": [["Hf", "4f", "1/3", "2/3", 0.5824], ["In", "2c", "1/3", "2/3", 0.25], ["C", "2a", 0, 0, 0]], "relaxed_in": "r²SCAN", "starting_structure": "a calculated one from the Materials Project", "slab": {"atoms": 8, "thickness_A": 14.8, "surface_cell": {"a": 3.31, "b": 3.31, "gamma": 120.0}}}, "values": {"mean_surface_energy_J_per_m2": 1.85, "work_function_eV": [4.13, 4.72], "mean_tensile_surface_stress_averaged_over_directions_N_per_m": 2.9, "outer_atoms_move_out_from_slab_middle_A": [{"In": 0.02}, {"Hf": 0.02}]}, "ground_state": {"method": "r²SCAN", "program": "dft", "energy_above_hull_meV_per_atom": 0, "magnetic_order": "none"}, "run_times": {"this_property": ["The learned potential PET-OMat, first guess at the structure, which DFT may not use (8 atoms): 8 s on 4 vCPUs (Intel Xeon).", "The learned potential PET-OMat, screening and relaxations of candidate slabs, 3 runs (at most 112 atoms): from 37 s (1 face) to 3.1 min (13 faces) on 16 vCPUs (Intel Xeon), summing to 4.4 min.", "r²SCAN relaxation in a fixed cell (8 atoms, 121 k-points, cell with vacuum, 4 steps): 19 s on 4 vCPUs (AMD EPYC).", "r²SCAN relaxation in a fixed cell, 2 runs (32 atoms, 33 k-points, cell with vacuum, 6 steps): 59 s to 2.6 min each on 16 vCPUs (AMD EPYC).", "r²SCAN single point, 4 runs (8 atoms): from 21 s (1,445 k-points) to 3.0 min (1,564 k-points) on 4 vCPUs (AMD EPYC), summing to 6.7 min.", "r²SCAN single point, 2 runs (32 atoms, 68 k-points, cell with vacuum): 77 s to 3.1 min each on 16 vCPUs (AMD EPYC).", "Together these used 3.8 vCPU-hours.", "These runs were for 3 cuts of its faces together."]}}